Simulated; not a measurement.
{"formula": "Sr2SnS4", "space_group": "Cmmm", "property": "spin–orbit splittings at the band edges", "method": {"name": "r²SCAN with spin–orbit coupling", "program": "dft", "known_error": "In our tests on 11 semiconductors with no atom heavier than tellurium, r²SCAN's split-off energies were typically 5% under the measured ones (in Carrier and Wei, arXiv:cond-mat/0403409), while its gaps are usually too narrow, and its spin splittings have had only one test against measurement (Sakano et al., arXiv:1205.3005)."}, "notes": ["The bands, and so the gap, were made self-consistent with spin–orbit coupling, with no atom moved.", "The crystal has an inversion, which with time reversal keeps every level twofold, so no band's spins are split.", "The remaining notes are on the crystal's structure and ground state.", "The gap in r²SCAN+rVV10 is typically 20 to 30% too narrow, by our tests."], "caution": "The crystal's structure or ground state is in some doubt; see the notes after the results.", "structure": {"cell": {"a": 8.663, "b": 11.729, "c": 3.95}, "sites": [["Sr", "4e", 0.25, 0.25, 0], ["Sn", "2c", 0.5, 0, 0.5], ["S", "4g", 0.2971, 0, 0], ["S", "4j", 0, 0.2796, 0.5]], "relaxed_in": "r²SCAN+rVV10", "starting_structure": "a calculated one from the Alexandria database"}, "values": {"r²SCAN_gap_without_the_coupling_eV": 1.26, "r²SCAN_gap_with_the_coupling_eV": 1.25, "valence_top_at": "Γ", "conduction_bottom_at": "Γ", "valence_spin_splitting_meV": 0, "valence_spin_splitting_coefficient_α_eV_Å": 0, "conduction_spin_splitting_meV": 0, "conduction_spin_splitting_coefficient_α_eV_Å": 0}, "ground_state": {"method": "r²SCAN+rVV10", "program": "dft", "energy_above_hull_meV_per_atom": 83, "magnetic_order": "none"}, "notes_on_the_results": {"notes": ["Without the coupling, neither edge is a threefold level that lies clear of the other bands, so no split-off energy is given.", "The remaining notes are on the crystal's structure and ground state.", "Another structure of this formula, a measured one (COD 1536641) in space group Ama2, lies 63 meV per atom below the crystal."]}, "run_times": {"this_property": ["r²SCAN single point, 2 runs (7 atoms): 7 s (54 k-points) and 13 s (224 k-points) on 4 vCPUs (Intel Xeon).", "r²SCAN single point with band energies, 2 runs (7 atoms, 54 k-points): 8 s (bands at 4 k-points) and 16 s (bands at 72 k-points) on 4 vCPUs (Intel Xeon).", "r²SCAN+SOC single point with band energies (7 atoms, 54 k-points, with a search for the band edges over many further k-points): 4 s on 16 vCPUs (AMD EPYC).", "Together these used 4.0 vCPU-minutes."]}}